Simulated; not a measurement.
{"formula": "K3Bi", "space_group": "Fm-3m", "property": "effective masses", "method": {"name": "r²SCAN+rVV10 without spin–orbit coupling or phonons, as the bare bands' conductivity masses, averaged over each edge's carriers at 300 K", "program": "The DFT code and BoltzTraP2 26.3.1"}, "notes": ["The distance to the next band is the least at one k-point, among the states within 0.1 eV of the edge.", "Spin–orbit coupling splits a degenerate valence top, and in our tests on nine cubic crystals made the holes' density-of-states mass 1.8 times lighter.", "The remaining notes are on the crystal's structure and ground state.", "The ground state's two gaps alone don't show whether spin–orbit coupling has inverted the bands.", "Without spin–orbit coupling, the gap in r²SCAN+rVV10 of a compound of Pb, Bi or Po can be far wider than the real one, as it is in PbTe and Bi₂Te₃.", "With spin–orbit coupling a gap in r²SCAN+rVV10 is usually too narrow, unless the bands are inverted, so it needn't be nearer the real one than the gap without."], "caution": "Some of these results are doubtful; see the notes after them.", "values": {"electron_mass_mₑ": 0.12, "electron_density_of_states_mass_mₑ": 0.11, "effective_density_of_conduction_states_at_300_K_per_cm3": 9.6e+17, "conduction_bottom_at": "Γ", "distance_to_the_next_conduction_band_eV": 2.31, "hole_mass_mₑ": 4.7, "hole_density_of_states_mass_mₑ": 11, "effective_density_of_valence_states_at_300_K_per_cm3": 9.7e+20, "valence_top_at": "Γ", "distance_to_the_next_valence_band_eV": 0.0}, "structure": {"cell": {"a": 8.528}, "sites": [["K", "4a", 0, 0, 0], ["K", "8c", 0.25, 0.25, 0.25], ["Bi", "4b", 0.5, 0.5, 0.5]], "relaxed_in": "r²SCAN+rVV10", "starting_structure": "a calculated one from the Materials Project"}, "ground_state": {"method": "r²SCAN+rVV10", "program": "dft", "energy_above_hull_meV_per_atom": 0, "magnetic_order": "none"}, "notes_on_the_results": {"notes": ["Spin–orbit coupling, which is left out, takes much of HSE06's gap, so the real masses may be far from these, and even several times lighter.", "Three bands meet at the valence top, to within 5 meV.", "Spin–orbit coupling may invert these bands, which would make these masses false."], "on_the_method": {"known_error": "We have no test on bands as narrow as its holes', whose masses depend strongly on the functional, and whose real carriers often hop as small polarons."}}, "run_times": {"this_property": ["r²SCAN+rVV10 single point with band energies, 4 runs (4 atoms, 5×5×5 k-mesh): from 7 s (bands at 20 k-points) to 10 s (bands at 62 k-points) on 4 vCPUs (AMD EPYC), summing to 34 s.", "r²SCAN+rVV10 single point with band energies, 2 runs (4 atoms, 5×5×5 k-mesh, bands at 320 k-points): 5 to 8 s each on 16 vCPUs (AMD EPYC).", "BoltzTraP2, band interpolation and Boltzmann transport (4 atoms, 4 bands, 369 irreducible k-points): 11 s on 4 vCPUs (AMD EPYC).", "Together these used 6.5 vCPU-minutes."]}}